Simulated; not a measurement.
{"formula": "Ag7BiF12", "space_group": "R-3", "property": "electric field gradients and quadrupole couplings", "method": {"name": "r²SCAN", "program": "dft", "known_error": "In our tests on 74 crystals, none a known magnet or with a U, 83 quadrupole couplings lay typically 10% from the measured ones, but small ones can be far off, and in four salts with nearly degenerate d orbitals Fe's Mössbauer splittings were mostly 1.6 to 3 times too large."}, "notes": ["The gradients are for atoms at rest. Vzz is the tensor's principal value of largest size. A coupling is the size of eQVzz/h, for the isotope's tabulated quadrupole moment Q (Stone, IAEA, INDC(NDS)-0833, 2021, and for Bi arXiv:2503.19488). A site's number counts its element's sites in the structure's order. The gradients are calculated with harder PAW data than usual, which can change the gradients at elements other than Bi by about a tenth.", "Spin–orbit coupling is left out, which can move the gradients at and beside Bi. In our tests it moved some heavy elements' by next to nothing, and Bi's in Bi₂Se₃ by over half.", "The gradients are those of the magnetic state, whose order, uneven filling of the orbitals or slight distortion can give a site a gradient or an asymmetry that the structure's symmetry forbids. Where it makes a site's atoms differ, the largest is given. An NQR line leaves out the hyperfine field of that order, which would split it.", "The remaining notes are on the crystal's structure and ground state.", "Without a U, r²SCAN can turn an insulating oxide or halide with moments into a metal.", "r²SCAN can give a metal moments that are too large, or that the real one lacks, and can choose the wrong order."], "caution": "Some of these results are doubtful; see the notes after them.", "values": {"sites": {"Ag1": {"Vzz_1e21_V_per_m2": -2.77, "asymmetry": 0.0}, "Ag2": {"Vzz_1e21_V_per_m2": 2.35, "asymmetry": 0.88}, "Bi": {"Vzz_1e21_V_per_m2": -11.3, "asymmetry": 0.0, "Vzz_axis": "along c", "isotope": "209Bi", "quadrupole_coupling_size_MHz": 115, "highest_NQR_line_MHz": 19.2}, "F1": {"Vzz_1e21_V_per_m2": -5.6, "asymmetry": 0.71}, "F2": {"Vzz_1e21_V_per_m2": 9.15, "asymmetry": 0.71}}}, "structure": {"cell": {"a": 12.812, "c": 6.525}, "sites": [["Ag", "3a", 0, 0, 0], ["Ag", "18f", 0.0116, 0.4343, 0.7899], ["Bi", "3b", 0, 0, 0.5], ["F", "18f", 0.025, 0.8777, 0.7206], ["F", "18f", 0.0428, 0.6155, 0.8275]], "relaxed_in": "r²SCAN", "starting_structure": "a calculated one from the Alexandria database"}, "ground_state": {"method": "r²SCAN", "program": "dft", "energy_above_hull_meV_per_atom": 99, "magnetic_order": "ferromagnetic"}, "notes_on_the_results": {"notes": ["By Löwdin's projections, Bi's p orbital along the axis of Vzz holds 0.45 electrons, and the two across it 0.42 each on average. These counts move charge from anions to cations, so they compare only between sites with like neighbours, and to about 0.03 electron. In our tests an imbalance of under 0.2 electron followed the gradient poorly.", "At Ag1, Ag2, F1 and F2, a coarser mesh of k-points may change the gradient by up to a quarter, or by 0.04 × 10²¹ V/m² where it is small.", "Where the asymmetry is near 1, Vzz's sign and axis say little.", "The remaining notes are on the crystal's structure and ground state.", "The ground state's Fermi level lies about 0.3 eV below a gap of about 1.9 eV, with 2 holes between them for every 20 atoms."]}, "run_times": {"this_property": ["r²SCAN single point with electric field gradients, 2 runs (20 atoms, spin-polarised, 800 eV cutoff): 1.8 min (320 k-points) and 3.4 min (640 k-points) on 16 vCPUs (AMD EPYC).", "r²SCAN single point (20 atoms, 320 k-points, spin-polarised): 57 s on 16 vCPUs (AMD EPYC).", "Together these used 98 vCPU-minutes."]}}